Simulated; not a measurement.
{"formula": "CsAg2NbBr8", "space_group": "P-1", "property": "electric field gradients and quadrupole couplings", "method": {"name": "r²SCAN+rVV10", "program": "dft", "known_error": "In our tests on 74 crystals, 83 quadrupole couplings of various elements lay typically 10% from the measured ones, and within 25% four times in five, though small ones can be far off."}, "notes": ["The gradients are for atoms at rest. Vzz is the tensor's principal value of largest size. A coupling is the size of eQVzz/h, for the isotope's tabulated quadrupole moment Q (Stone, IAEA, INDC(NDS)-0833, 2021). A site's number counts its element's sites in the structure's order.", "The remaining notes are on the crystal's structure and ground state.", "r²SCAN+rVV10 puts Cu's and Ag's filled d levels too high, so such a compound's gap is typically 1 to 2 eV too narrow, and can close."], "caution": "Some of these results are doubtful; see the notes after them.", "structure": {"cell": {"a": 6.545, "b": 7.416, "c": 8.685, "alpha": 105.88, "beta": 99.84, "gamma": 87.73}, "sites": [["Cs", "1a", 0, 0, 0], ["Ag", "2i", 0.4606, 0.5107, 0.1843], ["Nb", "1g", 0, 0.5, 0.5], ["Br", "2i", 0.0392, 0.5176, 0.2152], ["Br", "2i", 0.1923, 0.8051, 0.6184], ["Br", "2i", 0.3342, 0.3162, 0.5181], ["Br", "2i", 0.519, 0.7901, 0.055]], "relaxed_in": "r²SCAN+rVV10", "starting_structure": "a calculated one from the Alexandria database"}, "values": {"sites": {"Cs": {"Vzz_1e21_V_per_m2": -6.99, "asymmetry": 0.53, "isotope": "133Cs", "quadrupole_coupling_size_MHz": 0.579, "highest_NQR_line_MHz": 0.121}, "Ag": {"Vzz_1e21_V_per_m2": -6.19, "asymmetry": 0.92}, "Nb": {"Vzz_1e21_V_per_m2": 3.24, "asymmetry": 0.72, "isotope": "93Nb", "quadrupole_coupling_size_MHz": 25.1, "highest_NQR_line_MHz": 4.0}, "Br1": {"Vzz_1e21_V_per_m2": 18.0, "asymmetry": 0.67, "Vzz_axis": "towards a neighbouring Nb", "isotope": "79Br", "quadrupole_coupling_size_MHz": 134, "highest_NQR_line_MHz": 72.1}, "Br2": {"Vzz_1e21_V_per_m2": 14.5, "asymmetry": 0.16, "Vzz_axis": "towards a neighbouring Nb", "isotope": "79Br", "quadrupole_coupling_size_MHz": 108, "highest_NQR_line_MHz": 54.3}, "Br3": {"Vzz_1e21_V_per_m2": -16.1, "asymmetry": 0.8, "Vzz_axis": "at 89° to its shortest bond (to Nb)", "isotope": "79Br", "quadrupole_coupling_size_MHz": 120, "highest_NQR_line_MHz": 66.4}, "Br4": {"Vzz_1e21_V_per_m2": -14.7, "asymmetry": 0.41, "Vzz_axis": "at 87° to its shortest bond (to Ag)", "isotope": "79Br", "quadrupole_coupling_size_MHz": 110, "highest_NQR_line_MHz": 56.5}}}, "ground_state": {"method": "r²SCAN+rVV10", "program": "dft", "energy_above_hull_meV_per_atom": 79, "magnetic_order": "none"}, "notes_on_the_results": {"notes": ["By Löwdin's projections, Br1's p orbital along the axis of Vzz holds 1.67 electrons, and the two across it 1.82 each on average; Br3's p orbital along the axis of Vzz holds 1.84 electrons, and the two across it 1.72 each on average; Br4's p orbital along the axis of Vzz holds 1.90 electrons, and the two across it 1.81 each on average. These counts move charge from anions to cations, so they compare only between sites with like neighbours, and to about 0.03 electron. In our tests an imbalance of under 0.2 electron followed the gradient poorly.", "Where the asymmetry is near 1, Vzz's sign and axis say little."]}, "run_times": {"this_property": ["r²SCAN+rVV10 single point with electric field gradients (12 atoms, 112 k-points): 23 s on 16 vCPUs (Intel Xeon).", "r²SCAN+rVV10 single point (12 atoms, 112 k-points): 18 s on 16 vCPUs (Intel Xeon).", "Together these used 11 vCPU-minutes."]}}